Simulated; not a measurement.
{"formula": "MgB7", "space_group": "Imma", "property": "band gap under pressure", "method": {"name": "r²SCAN, from cells of slightly less and more volume with the shape and atoms relaxed, at 0 K", "program": "dft", "known_error": "In our tests of r²SCAN on nine mostly stiff crystals without moments, the gap's dE/d ln V was on average 1.0 eV from the measured one and its dE/dP 7 meV per GPa, though a soft crystal's error per GPa can be many times that."}, "notes": ["The remaining notes are on the crystal's structure and ground state.", "The gap in r²SCAN is typically 20 to 30% too narrow, by our tests."], "caution": "Some of these results are doubtful; see the notes after them.", "structure": {"cell": {"a": 5.957, "b": 10.436, "c": 8.1}, "sites": [["Mg", "4c", 0.25, 0.25, 0.25], ["Mg", "4e", 0, 0.25, 0.6348], ["B", "8h", 0, 0.0825, 0.1761], ["B", "8h", 0, 0.1411, 0.3843], ["B", "8h", 0, 0.1662, 0.9755], ["B", "16j", 0.1557, 0.0637, 0.8368], ["B", "16j", 0.2468, 0.078, 0.0447]], "relaxed_in": "r²SCAN", "starting_structure": "a measured one from the Crystallography Open Database"}, "values": {"gap_slope_with_pressure_meV_per_GPa": -8.0, "gap_slope_with_log_volume_eV": 1.5, "least_direct_gap_slope_with_log_volume_eV": -0.94, "hydrostatic_bulk_modulus_GPa": 188}, "ground_state": {"method": "r²SCAN", "program": "dft", "energy_above_hull_meV_per_atom": 0, "band_gap_eV": 1.69, "magnetic_order": "none"}, "notes_on_the_results": {"notes": ["With 2% less and more volume (steps of 0.02 in ln V), and the shape and atoms relaxed, the pressure changes by +3.92 and −3.62 GPa, which is a bulk modulus of 188 GPa. Each 1% of volume changes a by 0.27%, b by 0.40% and c by 0.33%.", "The r²SCAN gap changes by −29 meV when squeezed and by +31 meV when stretched, so dE/d ln V is 1.50 eV and dE/dP is −8.0 meV per GPa.", "The least direct gap changes by +19 meV when squeezed and by −19 meV when stretched, so its dE/d ln V is −0.94 eV and its dE/dP is 5.0 meV per GPa.", "A slope of under 1 eV in the volume is within the method's error, so even its sign is unsure."]}, "run_times": {"this_property": ["r²SCAN relaxation in a fixed cell, 6 runs (32 atoms, 160 k-points): from 6 s (1 step) to 32 s (3 steps) on 16 vCPUs, summing to 1.7 min.", "r²SCAN single point with band energies, 3 runs (32 atoms, 45 k-points, bands at 50 k-points): 4 to 9 s each on 16 vCPUs, summing to 22 s.", "Together these used 34 vCPU-minutes."]}}